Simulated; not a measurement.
{"formula": "TlCeNbO5", "space_group": "C2/c", "property": "spin–orbit splittings at the band edges", "method": {"name": "r²SCAN with spin–orbit coupling", "program": "dft", "known_error": "In our tests on 11 semiconductors with no atom heavier than tellurium, r²SCAN's split-off energies were typically 5% under the measured ones (in Carrier and Wei, arXiv:cond-mat/0403409), while its gaps are usually too narrow, and its spin splittings have had only one test against measurement (Sakano et al., arXiv:1205.3005)."}, "notes": ["The bands, and so the gap, were made self-consistent with spin–orbit coupling, with no atom moved.", "The crystal has an inversion, which with time reversal keeps every level twofold, so no band's spins are split.", "Coordinates of k are in the reciprocal axes of the conventional cell.", "The remaining notes are on the crystal's structure and ground state.", "The gap in r²SCAN is typically 20 to 30% too narrow, by our tests.", "With spin–orbit coupling a gap in r²SCAN is usually too narrow, so it needn't be nearer the real one than the gap without."], "values": {"r²SCAN_gap_without_the_coupling_eV": 2.16, "r²SCAN_gap_with_the_coupling_eV": 2.05, "valence_top_at": "near k = (0.42, 0.42, 0.29)", "conduction_bottom_at": "Γ", "valence_spin_splitting_meV": 0, "valence_spin_splitting_coefficient_α_eV_Å": 0, "conduction_spin_splitting_meV": 0, "conduction_spin_splitting_coefficient_α_eV_Å": 0}, "structure": {"cell": {"a": 7.721, "b": 10.345, "c": 8.082, "beta": 114.99}, "sites": [["Tl", "4e", 0, 0.3198, 0.25], ["Ce", "4a", 0, 0, 0], ["Nb", "4e", 0, 0.6878, 0.25], ["O", "4e", 0, 0.0655, 0.25], ["O", "8f", 0.091, 0.2076, 0.6162], ["O", "8f", 0.1933, 0.4168, 0.9056]], "relaxed_in": "r²SCAN", "starting_structure": "a calculated one from the Alexandria database"}, "ground_state": {"method": "r²SCAN", "program": "dft", "energy_above_hull_meV_per_atom": 101, "magnetic_order": "none"}, "notes_on_the_results": {"notes": ["Without the coupling, neither edge is a threefold level that lies clear of the other bands, so no split-off energy is given."]}, "run_times": {"this_property": ["r²SCAN+SOC single point with band energies (16 atoms, 36 k-points, with a search for the band edges over many further k-points): 31 s on 16 vCPUs (Intel Xeon)."]}}